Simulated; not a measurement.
{"material": "Fm-3m Cu(100) on Fd-3m ZrW₂(100)", "family": "joints between two conductors", "design": {"substrate": "ZrW2", "film": "Cu", "fit": 1}, "method": "One abrupt interface between two stoichiometric slabs in vacuum, at 0 K, with the film strained to the substrate. Indices are on the axes of each space group's standard setting. Each crystal was relaxed beforehand in r²SCAN+rVV10 in VASP. The learned potential PET-MAD ranked its faces and endings, and with D3 chose the arrangement, and but for magnetic metals and some other magnets set the film's thinning and inner displacements and each slab's far face, which DFT holds as they are. r²SCAN+rVV10 in our DFT code (PAW, 480 eV, dipole correction) relaxed up to 6 Å on each side of the interface, and the same atoms of each slab alone, for up to three pairs of endings. The values are those of the pair with the highest work of separation less the cost of its two cuts, which is the potential's less what the bare slabs gain in DFT.", "check_against_measurements": {"summary": "The works were compared with published values for 30 pairs. The 6 pairs of solid elements, whose values rest on estimated surface energies, were 0.27 J/m² off (root mean square), but the 24 of a metal on a carbide, nitride or boride, mostly measured as liquid drops and then raised by 28% (the median by which the solid metals' calculated surface energies exceed their liquids' measured surface tensions), were 1.3 J/m² too high on average, and their differences hardly beat predicting none (1.15 against 1.26 J/m²). The work functions of 41 faces, nearly all of elements, were 0.31 eV off, and 0.11 eV too low on average. Works between other compounds, and the distance, are unchecked. About a fifth of the library was added after this comparison: most of its magnets, ordered alloys and semimetals, every crystal of over 24 atoms, and those with Pr, Nd or a noble gas.", "properties": {"work of separation": {"bar": "missed, with an error in a change of 1.18 J/m², against a bar of 0.45 and 1.44 for predicting no change", "least_change_taken_as_resolved": "1.45 J/m²"}, "contact potential": {"bar": "missed, with an error in a change of 0.41 eV, against a bar of 0.30 and 0.82 for predicting no change", "least_change_taken_as_resolved": "0.45 eV"}}}, "warnings": ["Nothing tests how far the two crystals would react in time, or whether this interface could be grown. Other faces, endings or oxygen contents can give very different values."], "caution": "Some of these results are doubtful; see the notes after them.", "substrate": {"formula": "ZrW2", "space_group": "Fd-3m", "lattice_lengths_A": [7.607, 7.607, 7.607], "face": "(100)", "cells_in_the_ending": 1, "outer_planes_before_relaxing": "W₂, Zr at 1.0 Å, W₂ at 1.9 Å, Zr at 2.9 Å", "on_the_relaxed_bare_face": "each element's outermost atom lies at a depth of 0.0 Å for W and 0.8 Å for Zr", "bare_work_function_eV": 4.16}, "film": {"formula": "Cu", "space_group": "Fm-3m", "lattice_lengths_A": [3.569, 3.569, 3.569], "face": "(100)", "cells_in_the_ending": 1, "outer_planes_before_relaxing": "Cu, Cu at 1.8 Å", "note": "The lattice lengths are the unstrained crystal's, and the bare levels the strained film's.", "bare_work_function_eV": 4.55}, "fit": "9 cells of Cu(100) on 2 of ZrW₂(100), with [01-1] along [001], in 57.9 Å² and 105 atoms; the film is strained by +0.5% and +0.5% in the plane and −0.6% along its normal", "values": {"work_of_separation_J_per_m2": 3.99, "shortest_distance_across_A": 2.45, "contact_potential_eV": 0.39}, "standard_errors": {}, "definitions": {"work_of_separation_J_per_m2": "The energy to part the interface into two relaxed slabs, with the film still strained.", "shortest_distance_across_A": "The shortest distance between an atom of the substrate and one of the film.", "contact_potential_eV": "The film's work function less the substrate's, on the bare faces that join."}, "search": ["the learned potential PET-MAD, with D3's dispersion, relaxed 32 placings of 2 pairs of endings, and has a work of separation of 3.82 J/m² for this one", "ZrW₂ ends, before relaxing and in one cell of its face, in W₂, Zr at 1.0 Å, W₂ at 1.9 Å, Zr at 2.9 Å"], "other_endings": ["in the same DFT with ZrW₂ ending in Zr, W₂ at 1.0 Å, Zr at 1.9 Å, W₂ at 2.9 Å, which ranks 0.54 J/m² behind: contact potential +0.88 eV and work of separation 3.44 J/m², with a bare work function of 3.67 eV for ZrW₂ and Cu–Zr nearest across (its joined cell's furthest atom, of Cu, moved 0.73 Å)"], "bonding": "shortest distance across 2.45 Å (Cu–W, the film's atom first); contacts within 1.17 times their covalent radii and 0.7 Å of both atoms' shortest: Cu–W 41.5 per nm² at 2.45–3.16 Å, Cu–Zr 12.1 per nm² at 2.85–3.21 Å", "structure": {"cell_A": [[5.379, 5.379, 0.0], [-5.379, 5.379, 0.0], [0.0, 0.0, 38.4]], "symbols": "Zr W W Zr W W Zr W W Zr W W Zr W W Zr W W Zr W W Zr W W Zr W W Zr W W Zr W W Zr W W Zr W W Zr W W Cu Cu Cu Cu Cu Cu Cu Cu Cu Cu Cu Cu Cu Cu Cu Cu Cu Cu Cu Cu Cu Cu Cu Cu Cu Cu Cu Cu Cu Cu Cu Cu Cu Cu Cu Cu Cu Cu Cu Cu Cu Cu Cu Cu Cu Cu Cu Cu Cu Cu Cu Cu Cu Cu Cu Cu Cu Cu Cu Cu Cu Cu Cu", "substrate_atoms": 42, "positions_from_the_learned_potential_A": [[0.01, 2.69, 7.0], [-2.68, 6.71, 7.76], [2.7, 4.05, 7.76], [0.01, 5.37, 8.66], [1.35, 2.69, 9.61], [-1.34, 8.07, 9.61], [-2.69, 5.38, 10.55], [0.0, 4.04, 11.5], [0.0, 6.71, 11.51], [2.69, 2.69, 12.46], [-1.34, 5.38, 13.41], [-4.03, 5.38, 13.41], [-0.0, 8.07, 14.36], [-2.69, 6.72, 15.32], [2.69, 4.03, 15.32], [5.38, 5.38, 16.27], [1.33, 2.69, 17.22], [-1.33, 8.07, 17.21], [-2.69, 5.5, 18.2], [-0.18, 4.1, 19.0], [0.17, 6.66, 19.0], [0.01, 8.07, 7.0], [2.7, 6.71, 7.76], [-2.68, 4.05, 7.76], [-5.37, 5.37, 8.66], [1.35, 8.07, 9.61], [-1.34, 2.69, 9.61], [2.69, 5.38, 10.55], [0.0, 9.42, 11.5], [0.0, 1.34, 11.51], [2.69, 8.07, 12.46], [4.03, 5.38, 13.41], [1.34, 5.38, 13.41], [0.0, 2.69, 14.36], [2.69, 6.72, 15.32], [-2.69, 4.04, 15.32], [-0.0, 5.38, 16.27], [1.36, 8.07, 17.19], [-1.36, 2.69, 17.19], [2.68, 5.26, 18.2], [0.17, 9.47, 19.0], [-0.18, 1.29, 19.0], [-2.7, 4.49, 31.4], [-0.91, 4.49, 29.7], [-2.7, 4.49, 27.93], [-0.91, 4.49, 26.19], [-2.7, 4.43, 24.46], [-0.86, 4.47, 22.67], [-2.71, 3.99, 20.57], [-0.91, 6.28, 31.4], [0.88, 6.28, 29.7], [-0.91, 6.28, 27.93], [0.89, 6.28, 26.19], [-0.9, 6.28, 24.45], [0.83, 6.29, 22.68], [-1.35, 6.06, 20.88], [0.88, 8.07, 31.4], [2.68, 8.07, 29.7], [0.89, 8.07, 27.93], [2.68, 8.07, 26.19], [0.84, 8.08, 24.4], [2.68, 8.07, 22.68], [0.62, 8.06, 21.1], [-0.91, 2.69, 31.4], [0.88, 2.69, 29.7], [-0.91, 2.7, 27.93], [0.89, 2.69, 26.19], [-0.87, 2.69, 24.4], [1.14, 2.7, 22.6], [-0.65, 2.7, 21.1], [0.88, 4.49, 31.4], [2.68, 4.49, 29.7], [0.89, 4.49, 27.93], [2.68, 4.49, 26.19], [0.87, 4.49, 24.45], [2.68, 4.59, 22.84], [1.34, 4.72, 20.88], [2.68, 6.28, 31.4], [4.47, 6.28, 29.7], [2.68, 6.28, 27.93], [4.47, 6.28, 26.19], [2.68, 6.34, 24.47], [-0.86, 0.92, 22.67], [2.68, 6.81, 20.53], [0.88, 0.9, 31.4], [-2.7, 6.28, 29.7], [0.89, 0.9, 27.93], [-2.7, 6.28, 26.19], [0.88, 0.9, 24.45], [-2.7, 6.18, 22.84], [-4.04, 6.07, 20.88], [2.68, 2.69, 31.4], [-0.91, 8.07, 29.7], [2.68, 2.7, 27.93], [-0.91, 8.07, 26.19], [2.68, 2.7, 24.5], [-1.17, 8.08, 22.59], [-2.68, 8.07, 19.65], [4.47, 4.49, 31.4], [0.88, 9.87, 29.7], [4.47, 4.49, 27.93], [0.89, 9.87, 26.19], [4.48, 4.49, 24.45], [0.83, 9.85, 22.66], [4.01, 4.72, 20.88]], "relaxed_positions_A": [[0.01, 2.69, 7.0], [-2.68, 6.71, 7.76], [2.7, 4.05, 7.76], [0.01, 5.37, 8.66], [1.35, 2.69, 9.61], [-1.34, 8.07, 9.61], [-2.69, 5.38, 10.55], [0.0, 4.04, 11.5], [0.0, 6.71, 11.51], [2.69, 2.69, 12.46], [-1.34, 5.38, 13.41], [-4.03, 5.38, 13.41], [-0.0, 8.07, 14.36], [-2.69, 6.72, 15.33], [2.69, 4.03, 15.33], [5.38, 5.37, 16.27], [1.35, 2.69, 17.24], [-1.35, 8.07, 17.24], [-2.69, 5.42, 18.27], [-0.13, 4.06, 19.16], [0.1, 6.65, 18.98], [0.01, 8.07, 7.0], [2.7, 6.71, 7.76], [-2.68, 4.05, 7.76], [-5.37, 5.37, 8.66], [1.35, 8.07, 9.61], [-1.34, 2.69, 9.61], [2.69, 5.38, 10.55], [0.0, 9.42, 11.5], [0.0, 1.34, 11.51], [2.69, 8.07, 12.46], [4.03, 5.38, 13.41], [1.34, 5.38, 13.41], [0.0, 2.69, 14.36], [2.69, 6.72, 15.3], [-2.69, 4.04, 15.32], [-0.0, 5.37, 16.27], [1.34, 8.08, 17.2], [-1.34, 2.7, 17.2], [2.69, 5.28, 18.17], [0.13, 9.44, 19.16], [-0.11, 1.27, 18.98], [-2.7, 4.42, 31.52], [-0.9, 4.42, 29.81], [-2.7, 4.42, 28.04], [-0.9, 4.42, 26.3], [-2.7, 4.37, 24.5], [-0.86, 4.38, 22.72], [-2.69, 4.3, 20.98], [-0.91, 6.22, 31.52], [0.89, 6.22, 29.81], [-0.9, 6.22, 28.04], [0.89, 6.22, 26.3], [-0.93, 6.22, 24.54], [0.8, 6.21, 22.85], [-1.13, 6.17, 21.04], [0.89, 8.01, 31.52], [2.68, 8.01, 29.81], [0.89, 8.01, 28.04], [2.68, 8.01, 26.3], [0.85, 8.02, 24.49], [2.68, 7.92, 22.75], [0.81, 7.88, 21.13], [-0.91, 2.63, 31.52], [0.89, 2.63, 29.81], [-0.9, 2.63, 28.04], [0.89, 2.63, 26.3], [-0.86, 2.64, 24.5], [1.05, 2.7, 22.64], [-0.82, 2.5, 21.13], [0.89, 4.42, 31.52], [2.68, 4.42, 29.81], [0.89, 4.42, 28.04], [2.68, 4.42, 26.3], [0.89, 4.41, 24.53], [2.68, 4.54, 22.77], [1.46, 5.21, 20.77], [2.68, 6.22, 31.52], [4.47, 6.22, 29.81], [2.68, 6.22, 28.04], [4.48, 6.22, 26.3], [2.68, 6.23, 24.54], [-0.81, 0.83, 22.85], [2.69, 7.82, 19.46], [0.89, 0.84, 31.52], [-2.7, 6.22, 29.81], [0.89, 0.84, 28.04], [-2.7, 6.22, 26.3], [0.92, 0.84, 24.54], [-2.69, 6.17, 22.85], [-4.26, 6.17, 21.05], [2.68, 2.63, 31.52], [-0.9, 8.01, 29.81], [2.68, 2.63, 28.04], [-0.9, 8.01, 26.3], [2.68, 2.66, 24.51], [-1.06, 8.08, 22.64], [-2.69, 8.12, 19.67], [4.47, 4.42, 31.52], [0.89, 9.8, 29.81], [4.48, 4.42, 28.04], [0.89, 9.8, 26.3], [4.48, 4.41, 24.53], [0.85, 9.76, 22.72], [3.92, 5.2, 20.78]], "largest_force_eV_per_A": 0.044}, "notes_on_the_results": {"warnings": ["The joined cell has rearranged, moving an atom of Cu in Cu by 2.2 Å, and another search could end elsewhere.", "The crystals have begun to react or mix, and the values include that. These atoms have lost at least half of their shortest bonds to their own crystal, and are bonded to the other: 1 Cu of Cu (from Cu to W)."]}, "run_times": ["structure search with the learned potential PET-MAD and D3 (105 atoms): 203 s on 16 vCPUs (AMD EPYC).", "r²SCAN+rVV10 relaxation of a slab in our DFT code, 5 runs (42 to 105 atoms): 71 to 259 s each on 16 vCPUs (AMD EPYC).", "r²SCAN+rVV10 single point of a slab in our DFT code, 5 runs (42 to 105 atoms): 31 to 288 s each on 16 vCPUs (AMD EPYC, Intel Xeon)."]}